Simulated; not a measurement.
{"formula": "LaCeO2Te", "space_group": "I4mm", "property": "refractive index and optical absorption", "method": {"name": "r²SCAN by independent particles, moved to HSE06's gap, without excitons, local fields, phonons or spin–orbit coupling", "program": "dft", "known_error": "We have no test on magnets, and in our tests on 54 other crystals with direct gaps over 1.2 eV, it missed the refractive index measured below the gap by 3% on average."}, "notes": ["Spin–orbit coupling, which is left out, splits a partly filled f shell, and may change the gap and this spectrum markedly.", "The onsets share the error of HSE06's gap. We have no test on such magnets, and in our tests on 44 magnetic insulators of 3d metals HSE06 missed the measured gap by 0.7 eV on average.", "Coordinates of k are in the reciprocal axes of the conventional cell.", "The remaining notes are on the crystal's structure and ground state.", "r²SCAN leaves the 4f electron of trivalent Ce at the Fermi level, which can make an insulator a metal. A partly filled 4f shell has several states in r²SCAN, and a calculation can end in one that is up to 0.1 eV per atom above the lowest.", "Beside the open 4f shell of trivalent Ce, Eu or Yb, the gap in r²SCAN usually opens at the 4f levels, and was 4 to 8 times too narrow in our tests on five oxides.", "r²SCAN can choose the wrong magnetic order, or give one to a crystal that really has none."], "caution": "Some of these results are doubtful; see the notes after them.", "values": {"refractive_index_at_long_wavelengths": 2.26, "electronic_permittivity": 5.13, "refractive_index_at_589_nm": 2.34, "refractive_index_at_589_nm_by_polarisation": {"across c": 2.38, "along c": 2.27}, "birefringence_at_long_wavelengths": 0.1, "birefringence_at_589_nm": 0.113, "abbe_number": 20, "onset_of_direct_absorption_at_1_per_μm_eV": 3.09, "onset_above_band_gap_eV": 0.38, "onset_of_direct_absorption_at_10_per_μm_eV": 3.28, "direct_absorption_at_589_nm_per_μm": 0, "efficiency_of_an_ideal_solar_cell_0.5_μm_thick_by_direct_absorption_percent": 3.3}, "structure": {"cell": {"a": 4.105, "c": 13.071}, "sites": [["La", "2a", 0, 0, 0], ["Ce", "2a", 0, 0, 0.3177], ["O", "4b", 0, 0.5, 0.4069], ["Te", "2a", 0, 0, 0.6591]], "relaxed_in": "r²SCAN", "starting_structure": "a calculated one from the Open Quantum Materials Database"}, "ground_state": {"method": "r²SCAN", "program": "dft", "energy_above_hull_meV_per_atom": 1, "magnetic_order": "ferromagnetic", "kind_of_order_is_decided_in_this_method": false}, "notes_on_the_results": {"notes": ["Every transition is moved up by 2.29 eV, which makes the least direct gap 2.94 eV, as in HSE06. The band gap in HSE06 is 2.72 eV, and without phonons nothing is absorbed between the two.", "The transition across r²SCAN's least direct gap, at the zone-boundary point k = (0, 0, 1), is forbidden or nearly so: its Kane energy 2|p|²/m is under 0.01 eV. The first transition at that point whose mean Kane energy is 1 eV or more lies 1.50 eV higher.", "Some polarisation reaches 1 per μm at 3.02 eV, and at 3.18 eV all of them do, a spread of 0.17 eV. By axis, it is first reached at 3.09 eV across c and 3.10 eV along c.", "Up to 10 eV, the mean ε₂, smoothed by 0.1 eV, has peaks of 0.98 at 3.3 eV, 9.0 at 7.2 eV and 8.2 at 8.5 eV.", "Sunlight (AM1.5G) offers 3.8 mA/cm² above the band gap of 2.72 eV, of which a film 500 nm thick on a mirror, with no reflection at its front, absorbs 1.5 by direct transitions. With only the radiative loss of a perfect absorber with that gap, a film's efficiency would be 3.3%. That is as uncertain as the absorption near the edge.", "The shift exceeds the gap that it corrects, so the strength of the absorption near the edge is uncertain. Where that absorption is strong, the index is uncertain too, even at long wavelengths. In a magnet one shift for all transitions is crude, and those within an ion's own shell, which colour many such crystals, are missing. Its magnetic order, with its orbitals, has less symmetry than the given structure, and so adds to any difference between polarisations. Domains, or warmth, would average that part out. If p, d or f levels of Te form a band edge, spin–orbit coupling mixes them, which can brighten a weak or forbidden transition, though not one that parity forbids, and can shrink the spread between polarisations. r²SCAN misplaces the f levels of La and Ce, so the transitions from or to them are unreliable.", "The order of its spins splits polarisations that the given structure makes alike, so the spread of the onsets is unsure, and the birefringence may owe something to that order.", "The remaining notes are on the crystal's structure and ground state.", "The magnetic order is undecided, since an order that lay near or below parallel spins in rougher runs has no final run on this structure.", "A distortion to a lower symmetry strains the crystal by up to 0.3% and shifts atoms by up to 0.03 Å, which is averaged out in the structure that is given."]}, "run_times": {"this_property": ["HSE06 single point with band energies (5 atoms, 64 k-points, bands at 4 k-points, spin-polarised): 12 min on 16 vCPUs (AMD EPYC).", "r²SCAN single point with independent-particle optics, 2 runs (5 atoms, 405 k-points, spin-polarised): 4.4 min (1 k-point for the optics, 32 empty bands) and 17 min (46 empty bands, k·p interpolation between the k-points) on 4 vCPUs (Intel Xeon).", "Together these used 4.6 vCPU-hours."]}}